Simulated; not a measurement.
{"material": "R3m KNO₃(11-20) on P-3m1 HfS₂(0001)", "family": "junctions of semiconductors and insulators", "design": {"substrate": "HfS2", "film": "KNO3", "fit": 1}, "method": "One abrupt interface between two stoichiometric slabs in vacuum, at 0 K, with the film strained to the substrate. Indices are on the axes of each space group's standard setting. Each crystal was relaxed beforehand in r²SCAN+rVV10 in VASP. The learned potential PET-MAD ranked its faces and endings, and with D3 chose the arrangement, and but for magnetic metals and some other magnets set the film's thinning and inner displacements and each slab's far face, which DFT holds as they are. r²SCAN+rVV10 in our DFT code (PAW, 480 eV, dipole correction) relaxed up to 6 Å on each side of the interface, and the same atoms of each slab alone, for up to three pairs of endings. The values are those of the pair with the highest work of separation less the cost of its two cuts, which is the potential's less what the bare slabs gain in DFT. Band edges are those of the unstrained bulk crystals in HSE06, plus any spin–orbit shift from r²SCAN in VASP, lined up by the atoms' potentials in each slab's middle, and followed to the interface along any field there.", "check_against_measurements": {"summary": "The valence offsets were compared with published measurements on 103 pairs, whatever face was measured, and the conduction offsets on 40, many of them derived from measured gaps. They were 0.91 and 0.93 eV off (root mean square). Half of the valence offsets were within 0.38 eV, but 19 missed by over 1 eV, and the worst by 3.9 eV. Sorted afterwards, those with a face that is said to be made neutral by a partly filled plane, or with a warning of a field, did no better than predicting no change, and those with a gap of over 6 eV were about 1.2 eV off. The work and the dipole are unchecked. About a fifth of the library was added after this comparison: most of its magnets, ordered alloys and semimetals, every crystal of over 24 atoms, and those with Pr, Nd or a noble gas.", "properties": {"valence offset": {"bar": "missed, with a mean error in a change of 0.92 eV, against a bar of 0.35 and 1.76 for predicting no change", "least_change_taken_as_resolved": "0.95 eV"}, "conduction offset": {"bar": "missed, with a mean error in a change of 0.70 eV, against a bar of 0.35 and 1.42 for predicting no change", "least_change_taken_as_resolved": "0.95 eV"}}}, "warnings": ["Nothing tests how far the two crystals would react in time, or whether this interface could be grown. Other faces, endings or oxygen contents can give very different values."], "caution": "Some of these results are doubtful; see the notes after them.", "substrate": {"formula": "HfS2", "space_group": "P-3m1", "lattice_lengths_A": [3.63, 3.63, 5.885], "face": "(0001)", "cells_in_the_ending": 1, "outer_planes_before_relaxing": "S, Hf at 1.4 Å, S at 2.9 Å", "on_the_relaxed_bare_face": "each element's outermost atom lies at a depth of 0.0 Å for S and 1.4 Å for Hf", "hse06_gap_eV": 1.85, "r2scan_rvv10_gap_without_spin_orbit_coupling_eV": 1.33, "spin_orbit_coupling_included": true, "bare_ionisation_energy_eV": 6.81, "bare_electron_affinity_eV": 4.96}, "film": {"formula": "KNO3", "space_group": "R3m", "lattice_lengths_A": [5.436, 5.436, 8.236], "face": "(11-20)", "cells_in_the_ending": 1, "outer_planes_before_relaxing": "O, KNO at 1.1 Å, O at 2.2 Å, O at 2.7 Å", "on_the_relaxed_bare_face": "each element's outermost atom lies at a depth of 0.0 Å for O, 0.9 Å for K and 0.9 Å for N", "note": "The lattice lengths are the unstrained crystal's, and the bare levels the strained film's.", "hse06_gap_eV": 5.05, "r2scan_rvv10_gap_without_spin_orbit_coupling_eV": 3.55, "spin_orbit_coupling_included": false, "bare_ionisation_energy_eV": 7.65, "bare_electron_affinity_eV": 2.6}, "fit": "4 cells of KNO₃(11-20) on 9 of HfS₂(0001), with [1-102] along [1-100], in 102.7 Å² and 248 atoms; the film is strained by +0.2% and −0.8% in the plane and +0.3% along its normal", "values": {"valence_offset_eV": -0.79, "conduction_offset_eV": 2.42, "work_of_separation_J_per_m2": 0.2, "shortest_distance_across_A": 3.04, "interface_dipole_eV": 0.05, "alignment": "straddling (type I), with the lower conduction edge in HfS₂ and the higher valence edge in HfS₂"}, "standard_errors": {}, "definitions": {"valence_offset_eV": "The film's valence edge less the substrate's.", "conduction_offset_eV": "The film's conduction edge less the substrate's.", "work_of_separation_J_per_m2": "The energy to part the interface into two relaxed slabs, with the film still strained.", "shortest_distance_across_A": "The shortest distance between an atom of the substrate and one of the film.", "interface_dipole_eV": "How far joining raises the film's levels against the substrate's, from where a common vacuum level puts them."}, "search": ["the learned potential PET-MAD, with D3's dispersion, relaxed 32 placings, and has a work of separation of 0.23 J/m² for this one", "HfS₂ ends, before relaxing and in one cell of its face, in S, Hf at 1.4 Å, S at 2.9 Å", "KNO₃ ends, before relaxing and in one cell of its face, in O, KNO at 1.1 Å, O at 2.2 Å, O at 2.7 Å"], "other_endings": [], "bonding": "shortest distance across 3.04 Å (O–S, the film's atom first); contacts within 1.17 times their covalent radii and 0.7 Å of both atoms' shortest: K–S 1.9 per nm² at 3.54–3.55 Å", "structure": {"cell_A": [[0.0, 6.287, 0.0], [-16.334, -3.144, 0.0], [0.0, 0.0, 56.0]], "symbols": "S Hf S S Hf S S Hf S S Hf S S Hf S S Hf S S Hf S S Hf S S Hf S S Hf S S Hf S S Hf S S Hf S S Hf S S Hf S S Hf S S Hf S S Hf S S Hf S S Hf S S Hf S S Hf S S Hf S S Hf S S Hf S S Hf S S Hf S S Hf S S Hf S S Hf S S Hf S S Hf S S Hf S S Hf S S Hf S S Hf S O K N O O O K N O O O K N O O O K N O O O K N O O O K N O O O K N O O O K N O O O K N O O O K N O O O K N O O O K N O O O K N O O O K N O O O K N O O O K N O O O K N O O O K N O O O K N O O O K N O O O K N O O O K N O O O K N O O O K N O O O K N O O O K N O O O K N O O O K N O O", "substrate_atoms": 108, "positions_from_the_learned_potential_A": [[-12.71, 1.04, 7.43], [-14.52, -0.01, 8.86], [-14.52, 2.09, 10.3], [-12.7, 1.05, 13.31], [-14.52, -0.0, 14.74], [-14.52, 2.1, 16.18], [-12.7, 1.05, 19.19], [-14.52, -0.0, 20.63], [-14.52, 2.1, 22.06], [-12.7, 1.07, 25.13], [-14.5, 0.01, 26.57], [-14.52, 2.12, 28.0], [-9.08, 1.04, 7.43], [-10.89, -0.01, 8.86], [-10.89, 2.09, 10.3], [-9.07, 1.05, 13.31], [-10.89, -0.0, 14.74], [-10.89, 2.1, 16.18], [-9.07, 1.05, 19.19], [-10.89, -0.0, 20.63], [-10.89, 2.1, 22.06], [-9.09, 1.07, 25.08], [-10.87, 0.0, 26.55], [-10.86, 2.12, 27.99], [-10.89, 4.18, 7.43], [-12.71, 3.13, 8.86], [-12.71, -1.06, 10.3], [-10.89, -2.1, 13.31], [-12.7, 3.14, 14.74], [-12.7, -1.05, 16.18], [-10.89, -2.1, 19.19], [-12.7, 3.14, 20.63], [-12.7, -1.05, 22.06], [-10.89, -2.08, 25.1], [-12.7, 3.16, 26.56], [-12.68, -1.03, 27.99], [-5.45, 1.04, 7.43], [-7.27, -0.01, 8.86], [-7.26, 2.09, 10.3], [-5.44, 1.05, 13.31], [-7.26, -0.0, 14.74], [-7.26, 2.1, 16.18], [-5.44, 1.05, 19.19], [-7.26, -0.0, 20.63], [-7.26, 2.1, 22.06], [-5.44, 1.07, 25.02], [-7.25, 0.0, 26.47], [-7.23, 2.1, 27.92], [-7.26, 4.18, 7.43], [-9.08, 3.13, 8.86], [-9.08, -1.06, 10.3], [-7.26, 4.19, 13.31], [-9.07, 3.14, 14.74], [-9.07, -1.05, 16.18], [-7.26, 4.19, 19.19], [-9.07, 3.14, 20.63], [-9.07, -1.05, 22.06], [-7.27, 4.19, 25.04], [-9.06, 3.16, 26.51], [-9.03, -1.03, 27.94], [-1.82, 1.04, 7.43], [-3.64, -0.01, 8.86], [-3.63, 2.09, 10.3], [-1.81, 1.05, 13.31], [-3.63, -0.0, 14.74], [-3.63, 2.1, 16.18], [-1.81, 1.05, 19.19], [-3.63, -0.0, 20.63], [-3.63, 2.1, 22.06], [-1.78, 1.07, 25.06], [-3.63, 0.01, 26.45], [-3.64, 2.1, 27.89], [-3.63, 4.18, 7.43], [-5.45, 3.13, 8.86], [-5.45, 5.23, 10.3], [-3.63, 4.19, 13.31], [-5.44, 3.14, 14.74], [-5.44, 5.24, 16.18], [-3.63, 4.19, 19.19], [-5.44, 3.14, 20.63], [-5.44, 5.24, 22.06], [-3.61, 4.19, 25.03], [-5.44, 3.16, 26.46], [-5.43, -1.03, 27.89], [-14.52, -2.1, 7.43], [-0.01, 6.27, 8.86], [-0.0, 2.09, 10.3], [-14.52, -2.1, 13.31], [0.0, 0.0, 14.74], [-16.33, -1.05, 16.18], [-14.52, -2.1, 19.19], [0.0, 0.0, 20.63], [-16.33, -1.05, 22.06], [-14.5, -2.07, 25.12], [-16.33, -3.13, 26.52], [-0.02, 2.11, 27.95], [-0.0, 4.18, 7.43], [-1.82, 3.13, 8.86], [-1.82, 5.23, 10.3], [-0.0, 4.19, 13.31], [-1.81, 3.14, 14.74], [-1.81, 5.24, 16.18], [-0.0, 4.19, 19.19], [-1.81, 3.14, 20.63], [-1.81, 5.24, 22.06], [-16.3, 1.06, 25.1], [-1.81, 3.16, 26.5], [-1.83, 5.26, 27.93], [-6.51, 3.84, 48.57], [-4.78, 1.85, 47.7], [-6.37, 4.67, 47.64], [-5.49, -0.74, 47.71], [-7.1, 4.58, 46.62], [-7.07, 1.47, 46.05], [-4.78, 5.08, 44.97], [-6.53, 1.81, 44.97], [-5.43, 2.41, 44.98], [-7.06, 1.49, 43.88], [-7.05, 4.6, 43.31], [-4.78, 1.95, 42.21], [-6.52, 4.95, 42.21], [-5.45, -0.68, 42.21], [-7.05, 4.6, 41.12], [-7.05, 1.46, 40.58], [-4.78, 5.09, 39.49], [-6.52, 1.8, 39.49], [-5.45, 2.46, 39.49], [-7.05, 1.46, 38.4], [-7.05, 4.6, 37.85], [-4.78, 1.95, 36.76], [-6.52, 4.95, 36.76], [-5.45, -0.68, 36.76], [-7.05, 4.6, 35.67], [-7.06, 1.49, 35.07], [-4.79, 5.09, 34.01], [-6.54, 1.81, 33.98], [-5.44, 2.42, 33.96], [-7.08, 1.48, 32.9], [-7.14, 4.61, 32.39], [-4.78, 1.81, 31.21], [-6.38, 4.64, 31.39], [-5.47, -0.8, 31.32], [-6.52, 3.78, 30.48], [-2.43, 3.06, 48.57], [-0.7, 1.07, 47.7], [-2.29, 3.88, 47.64], [-1.4, 4.76, 47.71], [-3.01, 3.8, 46.62], [-2.98, 0.69, 46.05], [-0.7, 4.29, 44.97], [-2.44, 1.02, 44.97], [-1.34, 1.62, 44.98], [-2.98, 0.71, 43.88], [-2.96, 3.81, 43.31], [-0.7, 1.16, 42.21], [-2.44, 4.16, 42.21], [-1.36, 4.82, 42.21], [-2.96, 3.81, 41.12], [-2.96, 0.67, 40.58], [-0.7, 4.31, 39.49], [-2.44, 1.02, 39.49], [-1.36, 1.67, 39.49], [-2.96, 0.67, 38.4], [-2.96, 3.81, 37.85], [-0.7, 1.16, 36.76], [-2.44, 4.16, 36.76], [-1.36, 4.82, 36.76], [-2.96, 3.81, 35.67], [-2.97, 0.71, 35.09], [-0.69, 4.3, 34.03], [-2.45, 1.02, 33.99], [-1.35, 1.61, 33.97], [-3.0, 0.7, 32.92], [-3.03, 3.81, 32.43], [-0.7, 1.01, 31.23], [-2.27, 3.87, 31.44], [-1.38, 4.74, 31.38], [-2.39, 3.03, 30.52], [-14.68, -0.87, 48.57], [-12.95, 3.42, 47.7], [-14.54, -0.05, 47.64], [-13.66, 0.83, 47.71], [-15.26, -0.13, 46.62], [-15.23, 3.04, 46.05], [-12.95, 0.36, 44.97], [-14.69, 3.38, 44.97], [-13.6, -2.31, 44.98], [-15.23, 3.07, 43.88], [-15.21, -0.12, 43.31], [-12.95, 3.52, 42.21], [-14.69, 0.23, 42.21], [-13.61, 0.89, 42.21], [-15.22, -0.12, 41.12], [-15.21, 3.03, 40.58], [-12.95, 0.38, 39.49], [-14.69, 3.38, 39.49], [-13.61, -2.26, 39.49], [-15.22, 3.03, 38.4], [-15.21, -0.12, 37.85], [-12.95, 3.52, 36.76], [-14.69, 0.23, 36.76], [-13.61, 0.89, 36.76], [-15.22, -0.12, 35.67], [-15.21, 3.07, 35.1], [-12.94, 0.36, 34.01], [-14.69, 3.37, 34.0], [-13.59, -2.32, 33.97], [-15.23, 3.02, 32.93], [-15.26, -0.13, 32.42], [-12.95, 3.3, 31.21], [-14.51, -0.13, 31.42], [-13.61, 0.72, 31.31], [-14.66, -1.01, 30.53], [-10.6, -1.66, 48.57], [-8.86, 2.64, 47.7], [-10.45, -0.83, 47.64], [-9.57, 0.05, 47.71], [-11.18, -0.92, 46.62], [-11.15, 2.26, 46.05], [-8.86, -0.42, 44.97], [-10.61, 2.59, 44.97], [-9.51, 3.19, 44.98], [-11.14, 2.28, 43.88], [-11.13, -0.9, 43.31], [-8.87, 2.73, 42.21], [-10.6, -0.55, 42.21], [-9.53, 0.1, 42.21], [-11.13, -0.9, 41.12], [-11.13, 2.24, 40.58], [-8.87, -0.41, 39.49], [-10.6, 2.59, 39.49], [-9.53, 3.25, 39.49], [-11.13, 2.24, 38.4], [-11.13, -0.9, 37.85], [-8.87, 2.73, 36.76], [-10.6, -0.55, 36.76], [-9.53, 0.1, 36.76], [-11.13, -0.9, 35.67], [-11.13, 2.29, 35.09], [-8.88, -0.41, 33.99], [-10.6, 2.59, 34.0], [-9.51, 3.19, 33.98], [-11.13, 2.23, 32.92], [-11.18, -0.93, 32.42], [-8.88, 2.58, 31.18], [-10.49, -0.89, 31.37], [-9.61, -0.01, 31.24], [-10.66, -1.76, 30.49]], "relaxed_positions_A": [[-12.71, 1.04, 7.43], [-14.52, -0.01, 8.86], [-14.52, 2.09, 10.3], [-12.7, 1.05, 13.31], [-14.52, 0.0, 14.74], [-14.52, 2.1, 16.18], [-12.7, 1.05, 19.19], [-14.52, 0.0, 20.63], [-14.52, 2.1, 22.06], [-12.7, 1.06, 25.12], [-14.5, 0.01, 26.57], [-14.52, 2.12, 28.0], [-9.08, 1.04, 7.43], [-10.89, -0.01, 8.86], [-10.89, 2.09, 10.3], [-9.07, 1.05, 13.31], [-10.89, 0.0, 14.74], [-10.89, 2.1, 16.18], [-9.07, 1.05, 19.19], [-10.89, 0.0, 20.63], [-10.89, 2.1, 22.06], [-9.1, 1.06, 25.06], [-10.87, 0.0, 26.54], [-10.86, 2.11, 27.99], [-10.89, 4.18, 7.43], [-12.71, 3.13, 8.86], [-12.71, -1.06, 10.3], [-10.89, -2.1, 13.31], [-12.7, 3.14, 14.74], [-12.7, -1.05, 16.18], [-10.89, -2.1, 19.19], [-12.7, 3.14, 20.63], [-12.7, -1.05, 22.06], [-10.9, -2.09, 25.09], [-12.7, 3.16, 26.55], [-12.68, -1.04, 27.99], [-5.45, 1.04, 7.43], [-7.27, -0.01, 8.86], [-7.26, 2.09, 10.3], [-5.44, 1.05, 13.31], [-7.26, 0.0, 14.74], [-7.26, 2.1, 16.18], [-5.44, 1.05, 19.19], [-7.26, 0.0, 20.63], [-7.26, 2.1, 22.06], [-5.45, 1.06, 25.01], [-7.25, 0.0, 26.46], [-7.24, 2.09, 27.92], [-7.26, 4.18, 7.43], [-9.08, 3.13, 8.86], [-9.08, -1.06, 10.3], [-7.26, 4.19, 13.31], [-9.07, 3.14, 14.74], [-9.07, -1.05, 16.18], [-7.26, 4.19, 19.19], [-9.07, 3.14, 20.63], [-9.07, -1.05, 22.06], [-7.27, 4.19, 25.03], [-9.07, 3.16, 26.5], [-9.03, -1.04, 27.93], [-1.82, 1.04, 7.43], [-3.64, -0.01, 8.86], [-3.63, 2.09, 10.3], [-1.81, 1.05, 13.31], [-3.63, 0.0, 14.74], [-3.63, 2.1, 16.18], [-1.81, 1.05, 19.19], [-3.63, 0.0, 20.63], [-3.63, 2.1, 22.06], [-1.79, 1.07, 25.05], [-3.63, 0.01, 26.45], [-3.65, 2.09, 27.9], [-3.63, 4.18, 7.43], [-5.45, 3.13, 8.86], [-5.45, 5.23, 10.3], [-3.63, 4.19, 13.31], [-5.44, 3.14, 14.74], [-5.44, 5.24, 16.18], [-3.63, 4.19, 19.19], [-5.44, 3.14, 20.63], [-5.44, 5.24, 22.06], [-3.61, 4.19, 25.03], [-5.44, 3.16, 26.46], [-5.43, -1.04, 27.89], [-14.52, -2.1, 7.43], [-0.01, 6.27, 8.86], [-0.0, 2.09, 10.3], [-14.52, -2.1, 13.31], [0.0, 0.0, 14.74], [-16.33, -1.05, 16.18], [-14.52, -2.1, 19.19], [0.0, 0.0, 20.63], [-16.33, -1.05, 22.06], [-14.5, -2.08, 25.11], [-16.34, -3.13, 26.52], [-0.03, 2.1, 27.96], [-0.0, 4.18, 7.43], [-1.82, 3.13, 8.86], [-1.82, 5.23, 10.3], [0.0, 4.19, 13.31], [-1.81, 3.14, 14.74], [-1.81, 5.24, 16.18], [0.0, 4.19, 19.19], [-1.81, 3.14, 20.63], [-1.81, 5.24, 22.06], [-16.31, 1.06, 25.1], [-1.81, 3.16, 26.51], [-1.84, 5.26, 27.93], [-6.52, 3.87, 48.55], [-4.78, 1.88, 47.68], [-6.37, 4.7, 47.62], [-5.49, -0.71, 47.68], [-7.1, 4.61, 46.6], [-7.07, 1.5, 46.03], [-4.78, 5.11, 44.95], [-6.53, 1.83, 44.95], [-5.43, 2.43, 44.96], [-7.06, 1.52, 43.86], [-7.05, 4.62, 43.28], [-4.79, 1.97, 42.19], [-6.53, 4.97, 42.19], [-5.45, -0.66, 42.19], [-7.05, 4.63, 41.1], [-7.05, 1.48, 40.56], [-4.79, 5.12, 39.46], [-6.53, 1.83, 39.46], [-5.45, 2.49, 39.46], [-7.05, 1.48, 38.37], [-7.05, 4.62, 37.83], [-4.79, 1.97, 36.74], [-6.53, 4.97, 36.74], [-5.45, -0.66, 36.74], [-7.05, 4.63, 35.65], [-7.05, 1.51, 35.07], [-4.8, 5.12, 34.01], [-6.53, 1.82, 33.98], [-5.43, 2.43, 33.96], [-7.07, 1.47, 32.9], [-7.15, 4.62, 32.39], [-4.77, 1.82, 31.24], [-6.38, 4.64, 31.39], [-5.47, -0.79, 31.32], [-6.52, 3.78, 30.49], [-2.43, 3.08, 48.55], [-0.7, 1.09, 47.68], [-2.29, 3.91, 47.62], [-1.41, 4.79, 47.68], [-3.02, 3.82, 46.6], [-2.99, 0.71, 46.03], [-0.7, 4.32, 44.95], [-2.45, 1.05, 44.95], [-1.35, 1.65, 44.96], [-2.98, 0.74, 43.86], [-2.97, 3.84, 43.28], [-0.7, 1.19, 42.19], [-2.44, 4.19, 42.19], [-1.37, 4.84, 42.19], [-2.97, 3.84, 41.1], [-2.97, 0.7, 40.56], [-0.7, 4.33, 39.46], [-2.44, 1.04, 39.46], [-1.37, 1.7, 39.46], [-2.97, 0.7, 38.37], [-2.97, 3.84, 37.83], [-0.7, 1.19, 36.74], [-2.44, 4.19, 36.74], [-1.37, 4.84, 36.74], [-2.97, 3.84, 35.65], [-2.97, 0.72, 35.09], [-0.7, 4.32, 34.03], [-2.44, 1.03, 33.99], [-1.34, 1.63, 33.97], [-2.99, 0.68, 32.92], [-3.03, 3.82, 32.41], [-0.69, 1.01, 31.27], [-2.25, 3.86, 31.42], [-1.35, 4.72, 31.36], [-2.38, 3.01, 30.5], [-14.68, -0.85, 48.55], [-12.95, 3.45, 47.68], [-14.54, -0.02, 47.62], [-13.66, 0.86, 47.68], [-15.27, -0.11, 46.6], [-15.24, 3.07, 46.03], [-12.95, 0.39, 44.95], [-14.7, 3.4, 44.95], [-13.6, -2.28, 44.96], [-15.23, 3.09, 43.86], [-15.22, -0.09, 43.28], [-12.96, 3.55, 42.19], [-14.69, 0.26, 42.19], [-13.62, 0.91, 42.19], [-15.22, -0.09, 41.1], [-15.22, 3.05, 40.56], [-12.96, 0.4, 39.46], [-14.69, 3.4, 39.46], [-13.62, -2.23, 39.46], [-15.22, 3.05, 38.37], [-15.22, -0.09, 37.83], [-12.96, 3.55, 36.74], [-14.69, 0.26, 36.74], [-13.62, 0.91, 36.74], [-15.22, -0.09, 35.65], [-15.21, 3.09, 35.1], [-12.96, 0.38, 34.02], [-14.68, 3.37, 34.0], [-13.58, -2.31, 33.97], [-15.22, 3.0, 32.93], [-15.27, -0.14, 32.41], [-12.94, 3.3, 31.25], [-14.51, -0.13, 31.41], [-13.6, 0.72, 31.31], [-14.66, -1.01, 30.53], [-10.6, -1.63, 48.55], [-8.87, 2.66, 47.68], [-10.46, -0.81, 47.62], [-9.58, 0.07, 47.68], [-11.18, -0.89, 46.6], [-11.15, 2.28, 46.03], [-8.87, -0.39, 44.95], [-10.61, 2.62, 44.95], [-9.52, 3.22, 44.96], [-11.15, 2.31, 43.86], [-11.14, -0.88, 43.28], [-8.87, 2.76, 42.19], [-10.61, -0.53, 42.19], [-9.53, 0.13, 42.19], [-11.14, -0.88, 41.1], [-11.14, 2.27, 40.56], [-8.87, -0.38, 39.46], [-10.61, 2.62, 39.46], [-9.53, 3.27, 39.46], [-11.14, 2.27, 38.37], [-11.14, -0.88, 37.83], [-8.87, 2.76, 36.74], [-10.61, -0.53, 36.74], [-9.53, 0.13, 36.74], [-11.14, -0.88, 35.65], [-11.13, 2.3, 35.09], [-8.89, -0.38, 34.0], [-10.59, 2.59, 33.99], [-9.51, 3.21, 33.97], [-11.13, 2.21, 32.92], [-11.21, -0.94, 32.41], [-8.87, 2.56, 31.22], [-10.49, -0.91, 31.38], [-9.6, -0.03, 31.26], [-10.64, -1.78, 30.49]], "largest_force_eV_per_A": 0.092}, "notes_on_the_results": {"warnings": ["The calculated cell of KNO₃ differs in shape from its measured one by over 5%, so the fit and the strains may not be the real crystal's."]}, "run_times": ["structure search with the learned potential PET-MAD and D3 (248 atoms): 1,324 s on 16 vCPUs (Intel Xeon).", "r²SCAN+rVV10 potentials and edges of a bulk crystal in our DFT code, 2 runs (3 to 5 atoms): 4 to 5 s each on 16 vCPUs (AMD EPYC).", "HSE06 band edges of a bulk crystal in our DFT code, 2 runs (3 to 5 atoms): 8 to 14 s each on 16 vCPUs (AMD EPYC).", "r²SCAN+rVV10 relaxation of a slab in our DFT code, 3 runs (108 to 248 atoms): 108 to 1,821 s each on 16 vCPUs (AMD EPYC).", "r²SCAN+rVV10 single point of a slab in our DFT code, 3 runs (108 to 248 atoms): 108 to 412 s each on 16 vCPUs (AMD EPYC, Intel Xeon)."]}